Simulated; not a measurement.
{"step": "C2H2* → CHC* + H*", "face": "Al₃Ti(110)", "about": "Part of a network of reactions for the thermal atomic layer deposition of Al3Ti on itself. The slab was cut from the crystal at rev-vdW-DF2's lattice (a = 3.833, c = 8.610 Å), and is 8.1 Å thick, with its lowest 57% of atoms held and Al outermost. In rev-vdW-DF2 it had the lowest surface energy of 23 endings of 9 low-index faces that aren't polar, each in its smallest cell, at chemical potentials midway between those of the film's equilibria with its two neighbouring solids. In rev-vdW-DF2's tests of this slab with Cl, CO and an adatom, a finer k-mesh than the energies' moved an energy of adsorption by up to 0.03 eV (1.9%), a wider cell (where the site was the same) by 0.007 eV (0.5%), and more held layers by 0.07 eV (4.5%), where the percentages are of those energies' mean size.", "method": "Plane-wave PAW DFT in our DFT code. rev-vdW-DF2 made the structures and vibrations, from starts that learned potentials proposed, and r²SCAN+rVV10, optB88-vdW and RPBE are single points on those structures. optB88-vdW is close kin to rev-vdW-DF2, so their agreement shows little, and RPBE has no dispersion, so it binds large fragments too weakly. A star marks what is adsorbed. Each fragment is alone in its cell on a clean face, where a film that grows is crowded and rough. Energies are electronic, with no zero-point energy unless they say so. The slab is Al66Ti18, with its lowest 48 atoms held, in a cell of 1.40 nm² by 25 Å, with a dipole correction. Its k-mesh is 2×2 shifted for structures and 3×3 shifted for energies, which are extrapolated from a Gaussian smearing of 0.2 eV. Each energy had a search for lower electronic states. rev-vdW-DF2's also tested for a magnet, and the other methods have spin only where it found one. Wavenumbers are with the slab held still, so by the reduced mass the stretch of a bond to one of its atoms is too low, by up to about half where that atom is much the lighter. Reactants and products are each at their lowest found, and apart, from runs that aren't among those timed here. Free molecules and solids were relaxed in rev-vdW-DF2 too, in cells and meshes of their own, and each method has one cutoff for them and the slab. Atoms count as bonded within 1.22 times the sum of their covalent radii plus 0.1 Å, and hollows of different stacking aren't told apart.", "search": "The learned potential PET-MAD began 18 scans and 40 guesses with the bonds half made, and refined the lowest, which it also tried at 24 other places. Another learned potential climbed from 32 copies of the lowest tops. DFT tried 4 of the lowest paths, and a lower one may exist. Moves between sites and conformers are taken to be faster than the step. One calculator jumped between all these structures, which is the likely cause of any warning on its trajectory's energy.", "known_errors": ["Against 15 barriers of small molecules on Ru, Rh, Ir and NiAl, derived from measurements (three are those of functionals that match molecular beams, one of them RPBE), the mean absolute error was 0.41 eV (46% of the mean size) in rev-vdW-DF2, 0.50 (55%) in r²SCAN+rVV10, 0.35 (39%) in optB88-vdW and 0.16 (18%) in RPBE. On average rev-vdW-DF2 put the 7 from the gas 0.56 eV (77%) too low, the 5 splittings on the surface 0.29 eV (31%) too low and the 3 recombinations 0.28 eV (22%) too high. In rev-vdW-DF2, 29 differences between them of over 0.2 eV (0.87 on average) were 58% off, and 86% had the right sign. So rev-vdW-DF2 missed our pass mark (0.2 eV and 25%, with differences under 50% off and 85% right in sign). RPBE met it. Trends between faces are barely tested. No measured case had a halogen, a precursor or a large ligand, or was on Mo or a silicide.", "A random 162 steps were searched again on PET-MAD alone, about three times as hard and from another seed. In rev-vdW-DF2 its top was over 0.1 eV lower (about 14% of a typical barrier) in 24, and that much higher in 11. Only 10 of the lower ones were converged saddles that lead to the products, and those were at most 0.5 eV lower.", "As a test of the program alone, VASP made r²SCAN+rVV10 single points on the same structures for 1099 steps of smaller fragments without spin. Its barriers differed from our DFT code's by a mean 0.004 eV (0.6% of their mean size), and by at most 0.03."], "outcome": "The top is a saddle that was converged on DFT's forces, with a negative curvature along its mode. DFT relaxations from its two sides gave the structures before and after it. Those could stop at 0.05 eV/Å, so either may be a shelf and no true minimum.", "top_above_the_reactants_eV": {"rev-vdW-DF2": 1.04, "r²SCAN+rVV10": 1.06, "optB88-vdW": 1.05, "RPBE": 0.96, "range": "0.10 eV, 10% of their mean size (0.02 eV without RPBE)"}, "top_above_the_free_molecule_eV": {"rev-vdW-DF2": -1.24, "r²SCAN+rVV10": -1.35, "optB88-vdW": -1.17, "RPBE": -0.53, "range": "0.82 eV, 76% of their mean size (0.18 eV without RPBE)", "signs": "agree"}, "reaction_energy_eV": {"rev-vdW-DF2": 0.56, "r²SCAN+rVV10": 0.61, "optB88-vdW": 0.54, "RPBE": 0.65, "range": "0.11 eV, 19% of their mean size (0.07 eV without RPBE)", "signs": "agree"}, "rates": {"about": "By transition-state theory, at kT/h over the highest in free energy of the top and the two sides, with no tunnelling, diffusion or count of equivalent paths. Where two fragments meet, a constant is per site, and is to be multiplied by both coverages. The adsorbate's atoms vibrate harmonically on a rigid slab, with imaginary modes and those under 50 cm⁻¹ raised to that, which understates the entropy of what is loosely bound.", "°C": [200, 300, 400], "forward": {"rev-vdW-DF2_zero_point_change_to_the_top_eV": -0.19, "rev-vdW-DF2_prefactor_over_the_top_at_300_°C_per_s": "1.6e+13", "log10_rate_constant_per_s": {"rev-vdW-DF2": [4.1, 5.8, 7.0], "r²SCAN+rVV10": [3.9, 5.6, 6.8], "optB88-vdW": [4.0, 5.7, 6.9], "RPBE": [4.9, 6.4, 7.5], "range": [1.0, 0.8, 0.7], "range_without_RPBE": [0.2, 0.2, 0.2]}}, "backward": {"rev-vdW-DF2_zero_point_change_to_the_top_eV": -0.07, "rev-vdW-DF2_prefactor_over_the_top_at_300_°C_per_s": "1.6e+13", "log10_rate_constant_per_s": {"rev-vdW-DF2": [8.7, 9.6, 10.2], "r²SCAN+rVV10": [9.0, 9.8, 10.4], "optB88-vdW": [8.4, 9.3, 10.0], "RPBE": [10.6, 11.1, 11.5], "range": [2.2, 1.8, 1.5], "range_without_RPBE": [0.6, 0.5, 0.4]}}, "from_the_gas": {"about": "Of an ideal gas that is trapped at every collision, and then either leaves or takes this step, on 15 sites a nm².", "collisions_per_site_and_s_at_10_Pa": [16000.0, 14000.0, 13000.0], "log10_chance_per_collision": {"rev-vdW-DF2": [0.0, 0.0, 0.0], "r²SCAN+rVV10": [0.0, 0.0, 0.0], "optB88-vdW": [0.0, 0.0, 0.0], "RPBE": [0.0, 0.0, 0.0], "range": [0.0, 0.0, 0.0], "range_without_RPBE": [0.0, 0.0, 0.0]}}}, "in_rev-vdW-DF2": {"apart": {"C2H2*": "C to 2 Al and 1 Ti (×2)", "CHC*": "C to 3 Al and 1 Ti; C to 2 Al and 1 Ti", "H*": "H to 2 Al and 1 Ti"}, "along_the_path": {"before": {"eV_against_the_top_on_the_structures_mesh": -0.48, "parting_C3–H4_Å": 1.14, "bonded": "C to 2 Al; C to 2 Al and 1 Ti; H to 1 Ti"}, "top": {"eV_against_the_top_on_the_structures_mesh": 0.0, "parting_C3–H4_Å": 1.72, "bonded": "C to 2 Al; C to 2 Al and 1 Ti; H to 1 Ti"}, "after": {"eV_against_the_top_on_the_structures_mesh": -0.09, "parting_C3–H4_Å": 2.23, "bonded": "C to 2 Al; C to 2 Al and 1 Ti; H to 2 Al and 1 Ti"}}, "at_the_top": {"bonds_to_the_slab_Å": {"C1–Al(s)": [2.08, 2.08], "C3–Ti(s)": [1.96], "C3–Al(s)": [2.13, 2.13], "H4–Ti(s)": [1.88]}, "own_bonds_Å": {"C1–H2": 1.09, "C1–C3": 1.37}, "bader_charge_e": -2.53, "bader_charges_e": {"C1": -0.94, "H2": 0.09, "C3": -1.09, "H4": -0.58}, "work_function_eV": {"clean": 4.3, "with_it": 4.12}, "d_band_centre_of_the_bonded_atoms_when_clean_eV": 1.23, "largest_move_of_a_slab_atom_Å": 0.29, "wavenumbers_cm-1": "777i 299 305 337 417 423 486 590 822 1252 1338 3062", "structure_Å": "C1 0.00 0.00 1.52; H2 0.00 -0.03 2.61; C3 0.00 -0.96 0.55; H4 -0.02 -2.69 0.49; Al(s) 1.47 0.53 0.15; Al(s) -1.48 0.52 0.14; Ti(s) 0.00 -1.86 -1.19"}}, "notes": ["No barrier was sought between the gas and its adsorbed state."], "run_times": ["a search for a fragment's poses with the learned potential PET-MAD (88 atoms): 114 s on 16 vCPUs (AMD EPYC).", "a search for a step's saddles with the learned potential PET-MAD (88 atoms): 473 s on 16 vCPUs (AMD EPYC).", "rev-vdW-DF2 search for a saddle and its ends in our DFT code, with the learned potential PET-MAD choosing the steps, 2 runs (88 atoms): 305 to 953 s each on 16 vCPUs (AMD EPYC, Intel Xeon).", "rev-vdW-DF2 relaxation of a slab in our DFT code (84 atoms): 22 s on 16 vCPUs (AMD EPYC).", "rev-vdW-DF2 single point on a slab in our DFT code, with a search for lower electronic states, 3 runs (84 to 88 atoms): 16 to 228 s each on 16 vCPUs (AMD EPYC).", "r²SCAN+rVV10 single point on a slab in our DFT code, with a search for lower electronic states, 2 runs (84 to 88 atoms): 87 to 89 s each on 16 vCPUs (AMD EPYC).", "optB88-vdW single point on a slab in our DFT code, with a search for lower electronic states, 2 runs (84 to 88 atoms): 23 to 73 s each on 16 vCPUs (AMD EPYC, Intel Xeon).", "RPBE single point on a slab in our DFT code, with a search for lower electronic states, 2 runs (84 to 88 atoms): 21 to 24 s each on 16 vCPUs (AMD EPYC).", "searches for saddles and their ends with a learned potential, and not DFT (88 atoms): 21 s on one shared H100.", "rev-vdW-DF2 force constants of an adsorbate by finite differences in our DFT code (88 atoms): 527 s on 16 vCPUs (AMD EPYC)."]}